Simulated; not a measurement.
{"formula": "USeF", "space_group": "P-6m2", "property": "band gap", "method": {"name": "HSE06, without phonons or spin–orbit coupling", "program": "dft", "known_error": "In our tests HSE06 and r²SCAN disagreed on which magnets are half-metals, as on Co₂MnSi and Co₂FeSi, and we have no test of one spin's gap against measurement."}, "notes": ["The calculation keeps the crystal's symmetry, so it could miss a gap that needs orbitals or charges to order, or atoms to pair.", "The remaining notes are on the crystal's structure and ground state.", "A partly filled 5f shell has several states in r²SCAN, and a calculation can end in one that is up to 0.1 eV per atom above the lowest, with another gap and another ranking of the magnetic orders.", "The ground state's moments on uranium are the spins alone, without the orbital moments that spin–orbit coupling brings. The real moments on uranium, and their order, may be quite different, or they may vanish.", "r²SCAN puts the filled 5f levels of uranium too high and the empty ones too low, which can close a gap, and then makes its magnetic order unreliable.", "Without a U, r²SCAN can turn an insulating oxide or halide with moments into a metal.", "r²SCAN can give a metal moments that are too large, or that the real one lacks, and can choose the wrong order."], "caution": "The crystal's structure or ground state is in some doubt; see the notes after the results.", "structure": {"cell": {"a": 4.179, "c": 4.035}, "sites": [["U", "1a", 0, 0, 0], ["Se", "1d", "1/3", "2/3", 0.5], ["F", "1e", "2/3", "1/3", 0]], "relaxed_in": "r²SCAN", "starting_structure": "a calculated one from the Alexandria database"}, "values": {"band_gap_eV": 0.0, "gap_of_one_spin_eV": null}, "ground_state": {"method": "r²SCAN", "program": "dft", "energy_above_hull_meV_per_atom": 0, "band_gap_eV": 0.0, "band_gap_with_spin_orbit_eV": 0.0, "magnetic_order": "ferromagnetic"}, "notes_on_the_results": {"notes": ["The bands touch, cross or nearly do, so any gap is under 0.05 eV.", "The band edges aren't followed once the gap has closed, so how far the bands overlap or have crossed is unknown.", "The remaining notes are on the crystal's structure and ground state.", "A distortion to a lower symmetry strains the crystal by up to 0.3% and shifts atoms by up to 0.02 Å, which is averaged out in the structure that is given."]}, "run_times": {"this_property": ["HSE06 single point with band energies, 3 runs (3 atoms, 7×7×7 k-mesh, spin-polarised): from 3.4 min (bands at 9 k-points) to 4.1 min (bands at 12 k-points) on 16 vCPUs (Intel Xeon), summing to 11 min.", "PBEsol+U single point, 2 runs (3 atoms, 36 k-points, spin-polarised): 7 s each on 4 vCPUs (Intel Xeon).", "PBEsol+U search for the lowest filling of the orbitals (3 atoms, 36 k-points, spin-polarised, light settings): 31 s on 4 vCPUs (Intel Xeon).", "Together these used 3.0 vCPU-hours."]}}